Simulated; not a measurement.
{"formula": "LiMnVO4", "space_group": "Cmcm", "property": "band gap and magnetic moments under pressure", "method": {"name": "r²SCAN+U (U = 1.7 eV on Mn and 1 eV on V), from cells of slightly less and more volume with the shape and atoms relaxed, at 0 K", "program": "dft", "known_error": "In our tests of r²SCAN on nine mostly stiff crystals without moments, the gap's dE/d ln V was on average 1.0 eV from the measured one and its dE/dP 7 meV per GPa, though a soft crystal's error per GPa can be many times that, and those tests say nothing of a magnet's slopes."}, "notes": ["The remaining notes are on the crystal's structure and ground state.", "In our tests on oxides of divalent Mn or Ni, the gap in r²SCAN with a U was mostly too narrow, by up to 1.8 eV.", "r²SCAN+U can choose the wrong magnetic order, or give one to a crystal that really has none."], "structure": {"cell": {"a": 5.781, "b": 8.685, "c": 6.302}, "sites": [["Li", "4c", 0, 0.3383, 0.25], ["Mn", "4a", 0, 0, 0], ["V", "4c", 0, 0.6442, 0.25], ["O", "8f", 0, 0.2445, 0.5296], ["O", "8g", 0.2372, 0.5195, 0.25]], "relaxed_in": "r²SCAN+U (U = 1.7 eV on Mn and 1 eV on V)", "starting_structure": "a measured one from the Crystallography Open Database"}, "values": {"gap_slope_with_pressure_meV_per_GPa": -50.3, "gap_slope_with_log_volume_eV": 5.04, "least_direct_gap_slope_with_log_volume_eV": 4.41, "log_moment_slope_with_log_volume": 0.1, "hydrostatic_bulk_modulus_GPa": 100}, "ground_state": {"method": "r²SCAN+U", "program": "dft", "energy_above_hull_meV_per_atom": 0, "band_gap_eV": 2.49, "magnetic_order": "antiferromagnetic"}, "notes_on_the_results": {"notes": ["With 2% less and more volume (steps of 0.02 in ln V), and the shape and atoms relaxed, in the same magnetic order, the pressure changes by +2.10 and −1.91 GPa, which is a bulk modulus of 100 GPa. Each 1% of volume changes a by 0.32%, b by 0.31% and c by 0.36%.", "The r²SCAN+U gap changes by −100 meV when squeezed and by +101 meV when stretched, so dE/d ln V is 5.04 eV and dE/dP is −50.3 meV per GPa.", "The least direct gap changes by −87 meV when squeezed and by +89 meV when stretched, so its dE/d ln V is 4.41 eV and its dE/dP is −43.9 meV per GPa.", "The integral of the spin density's size, which is 0.69 μB per atom, changes by −0.21% when squeezed and by +0.20% when stretched, so d ln m/d ln V is 0.10."]}, "run_times": {"this_property": ["r²SCAN+U relaxation in a fixed cell, 6 runs (28 atoms, 120 k-points, spin-polarised): from 30 s (2 steps) to 2.1 min (5 steps) on 16 vCPUs, summing to 5.8 min.", "r²SCAN+U single point with band energies, 3 runs (28 atoms, 120 k-points, bands at 48 k-points, spin-polarised): 24 to 29 s each on 16 vCPUs (AMD EPYC), summing to 80 s.", "Together these used 1.9 vCPU-hours."]}}